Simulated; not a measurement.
{"formula": "Sc2HfTi3N6", "space_group": "C2/m", "property": "Bader charges", "method": {"name": "r²SCAN, with Bader's analysis of the density", "program": "our DFT code", "known_error": "In our tests on over 100 crystals, our DFT code's and VASP's mean charges of an element differed by 0.01 e in the median, and by about 0.3 e at most, in perchlorates, where our DFT code's match a calculation with all the electrons."}, "notes": ["A Bader charge is not an oxidation state: in a salt it's usually smaller, and in an alloy it also counts how the atoms share the space.", "Our own script averages the atoms' charges, and gives any maximum of the density on a bond between two like atoms of a non-metal or metalloid to those atoms.", "Electrons between the atoms, as in an electride, count as an atom's unless the density has a maximum there.", "The values leave out spin–orbit coupling."], "values": {"mean_charges_e": {"Sc": 1.77, "Hf": 2.16, "Ti": 1.86, "N": -1.88}, "mean_basin_volumes_Å3": {"Sc": 8.4, "Hf": 10.6, "Ti": 8.0, "N": 12.2}}, "structure": {"cell": {"a": 5.342, "b": 9.257, "c": 5.35, "beta": 109.44}, "sites": [["Sc", "4g", 0, 0.3333, 0], ["Hf", "2a", 0, 0, 0], ["Ti", "2d", 0, 0.5, 0.5], ["Ti", "4h", 0, 0.1703, 0.5], ["N", "4i", 0.2448, 0, 0.738], ["N", "8j", 0.2471, 0.3337, 0.7396]], "relaxed_in": "r²SCAN", "starting_structure": "a calculated one from the Alexandria database"}, "ground_state": {"method": "r²SCAN", "program": "our DFT code", "energy_above_hull_meV_per_atom": 30, "magnetic_order": "none"}, "run_times": {"this_property": ["Our DFT code, r²SCAN single point with Bader charges (12 atoms, 9×9×9 k-mesh): 16 s on 16 vCPUs (AMD EPYC)."]}}